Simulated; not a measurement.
{"formula": "V3W3Sn2", "space_group": "R32", "property": "Bader charges", "method": {"name": "r²SCAN, with Bader's analysis of the density", "program": "our DFT code", "known_error": "In our tests on over 100 crystals, our DFT code's and VASP's mean charges of an element differed by 0.01 e in the median, and by about 0.3 e at most, in perchlorates, where our DFT code's match a calculation with all the electrons."}, "notes": ["A Bader charge is not an oxidation state: in a salt it's usually smaller, and in an alloy it also counts how the atoms share the space.", "Our own script averages the atoms' charges, and gives any maximum of the density on a bond between two like atoms of a non-metal or metalloid to those atoms.", "Electrons between the atoms, as in an electride, count as an atom's unless the density has a maximum there.", "The values leave out spin–orbit coupling.", "The remaining notes are on the crystal's structure and ground state.", "r²SCAN puts grey tin, the reference for Sn, about 0.1 eV per atom too far below white tin, the metal (against the real difference in Mehl et al., arXiv:2010.07168). So a metal's formation energy can be about 0.1 eV too high for each Sn atom, as our fit to measured intermetallics also finds, with a wide scatter. That changes its energy above the hull only where elemental Sn is a competing phase."], "structure": {"cell": {"a": 7.115, "c": 8.628}, "sites": [["V", "9d", 0.2625, 0, 0], ["W", "9e", 0.7583, 0, 0.5], ["Sn", "6c", 0, 0, 0.2343]], "relaxed_in": "r²SCAN", "starting_structure": "a guess, made by putting other elements into a structure that a learned potential had relaxed, and scaling its cell"}, "values": {"mean_charges_e": {"V": 0.78, "W": -0.41, "Sn": -0.55}, "mean_basin_volumes_Å3": {"V": 10.9, "W": 18.6, "Sn": 18.8}}, "ground_state": {"method": "r²SCAN", "program": "our DFT code", "energy_above_hull_meV_per_atom": 145, "magnetic_order": "none"}, "run_times": {"this_property": ["Our DFT code, r²SCAN single point with Bader charges (8 atoms, 686 k-points): 55 s on 4 vCPUs (AMD EPYC)."]}}